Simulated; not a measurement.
{"formula": "SrNiSn3", "space_group": "Cmmm", "property": "relaxed structure and formation energy", "method": {"name": "r²SCAN", "program": "dft", "known_error": "On alloys and other crystals with few anions or none in our tests, it missed measured formation enthalpies by 0.05 eV per atom and volumes by 1.5% on average. Its competing phases and elements may have used any of our builds. Put on one zero, their energies agreed within 0.13 meV per atom in nine of ten, but about one magnetic run in fifty ended in another state."}, "notes": ["A learned potential took the relaxation's first steps, and DFT finished it. No distortion of lower symmetry was looked for, except any that an order of spins or orbitals brings, so the crystal may be unstable against one.", "The values with spin–orbit coupling rest on a further run, with no atom moved. All the others leave it out.", "The hull is built from a list of measured and predicted phases of these elements, in the same method. Most of those were relaxed by a learned potential and then loosely by DFT, which in a few left the potential's cell as it was.", "In our tests the cohesive energies of 22 transition metals missed by 0.4 eV per atom on average, and a compound carries its elements' errors in proportion.", "The states at the Fermi level are averaged over about 0.1 eV.", "A label such as Sn1 counts that element's sites, in the structure's order.", "The formation energy is relative to fcc Sr (ferromagnetic in r²SCAN, unlike the real metal; the moments lower that metal by about 8 meV per Sr atom), ferromagnetic fcc Ni and grey Sn.", "r²SCAN puts grey tin, the reference for Sn, about 0.1 eV per atom too far below white tin, the metal (against the real difference in Mehl et al., arXiv:2010.07168). So a metal's formation energy can be about 0.1 eV too high for each Sn atom, as our fit to measured intermetallics also finds, with a wide scatter. That changes its energy above the hull only where elemental Sn is a competing phase."], "structure": {"cell": {"a": 4.531, "b": 24.213, "c": 4.579}, "sites": [["Sr", "4i", 0, 0.1686, 0], ["Ni", "4j", 0, 0.3911, 0.5], ["Sn", "4i", 0, 0.4408, 0], ["Sn", "4j", 0, 0.0594, 0.5], ["Sn", "4j", 0, 0.2865, 0.5]], "relaxed_in": "r²SCAN", "before_relaxation": {"source": "a calculated one from the Alexandria database", "space_group": "Cmmm", "cell": {"a": 4.606, "b": 24.311, "c": 4.612}, "sites": [["Sr", "4i", 0, 0.1689, 0], ["Ni", "4j", 0, 0.3912, 0.5], ["Sn", "4i", 0, 0.4406, 0], ["Sn", "4j", 0, 0.0598, 0.5], ["Sn", "4j", 0, 0.2865, 0.5]]}}, "values": {"formation_energy_eV_per_atom": -0.444, "energy_above_hull_meV_per_atom": 2, "cohesive_energy_eV_per_atom": 3.69, "band_gap_eV": 0.0, "states_at_fermi_level_per_eV_per_atom": 0.37, "unenhanced_sommerfeld_coefficient_mJ_per_K2_per_mol_of_atoms": 0.87, "density_g_per_cm3": 6.64, "volume_Å3_per_atom": 25.12, "magnetic_order": "none", "formation_energy_with_spin_orbit_eV_per_atom": -0.444, "band_gap_with_spin_orbit_eV": 0.0, "states_at_fermi_level_with_spin_orbit_per_eV_per_atom": 0.37, "dimensions_of_bonding": 3, "is_polar": false, "nearest_neighbours_Å": {"Ni–Sn": 2.53, "Sr–Sn": 3.4}, "neighbours": {"Sr": "10 Sn at 3.40 to 3.66 Å and 4 Ni at 3.53 Å", "Ni": "5 Sn (1 at 2.53, 2 at 2.56 and 2 at 2.59 Å) and 4 Sr at 3.53 Å", "Sn1": "2 Ni at 2.59 Å (125° apart), 5 Sn (1 at 2.87 and 4 at 3.22 Å) and 2 Sr at 3.49 Å", "Sn2": "2 Ni at 2.56 Å (124° apart), 5 Sn (1 at 2.88 and 4 at 3.22 Å) and 2 Sr at 3.50 Å", "Sn3": "1 Ni at 2.53 Å, 2 Sn at 2.87 Å and 6 Sr (4 at 3.40 and 2 at 3.66 Å)"}, "lowest_mixture_of_other_formulas": [{"formula": "SrSn2", "space_group": "P6_3mc", "share_of_atoms": 0.6, "formation_energy_eV_per_atom": -0.604, "structure_is_by_analogy": true}, {"formula": "NiSn", "space_group": "P6_3/mmc", "share_of_atoms": 0.4, "formation_energy_eV_per_atom": -0.21}], "energy_above_that_mixture_meV_per_atom": 2}, "measured": ["Measured on SrNiSn3 (I4mm): band gap 0 eV (a metal, no gap).", "Measured on SrNiSn3 (I4mm): volume 24.44 Å³/atom (diffraction)."], "notes_on_the_results": {"notes": ["Another structure of this formula, a measured one (COD 1523462) in space group I4mm, lies 5 meV per atom above the crystal, which counts as a tie, and its volume is about 2% smaller.", "No lower state came from starting with parallel or opposed spins."]}, "run_times": {"relaxation_and_ground_state": ["The learned potential PET-OMat, first guess at the structure, which DFT may not use (10 atoms): 9 s on 4 vCPUs (AMD EPYC).", "r²SCAN single point, 7 runs (10 atoms): from 13 s (160 k-points, light settings) to 33 s (160 k-points, spin-polarised, light settings) on 4 vCPUs (AMD EPYC), summing to 2.5 min.", "r²SCAN single point, 6 runs: from 7 s (10 atoms, 432 k-points) to 36 s (20 atoms, 120 k-points, spin-polarised, light settings) on 16 vCPUs (AMD EPYC), summing to 1.9 min.", "r²SCAN relaxation, 2 runs (10 atoms): 14 s (160 k-points, 6 steps) and 20 s (432 k-points, 5 steps) on 16 vCPUs (AMD EPYC).", "r²SCAN single point with band energies (10 atoms, 243 k-points, bands at 152 k-points): 12 s on 16 vCPUs (AMD EPYC).", "r²SCAN single point with density of states (10 atoms, 100 k-points, 800-point k-mesh for the density of states): 13 s on 16 vCPUs (AMD EPYC).", "r²SCAN+SOC single point with density of states (10 atoms, 100 k-points, 800-point k-mesh for the density of states): 43 s on 16 vCPUs (AMD EPYC).", "Together these used 68 vCPU-minutes."]}}